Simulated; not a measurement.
{"formula": "TlMg(SO4)2", "space_group": "R-3", "property": "electric field gradients and quadrupole couplings", "method": {"name": "r²SCAN", "program": "dft", "known_error": "In our tests on 74 crystals, none a known magnet or with a U, 83 quadrupole couplings lay typically 10% from the measured ones, but small ones can be far off, and in four salts with nearly degenerate d orbitals Fe's Mössbauer splittings were mostly 1.6 to 3 times too large."}, "notes": ["The gradients are for atoms at rest. Vzz is the tensor's principal value of largest size. A coupling is the size of eQVzz/h, for the isotope's tabulated quadrupole moment Q (Stone, IAEA, INDC(NDS)-0833, 2021). A site's number counts its element's sites in the structure's order.", "Spin–orbit coupling is left out, which can move the gradients at and beside Tl. In our tests it moved some heavy elements' by next to nothing, and Bi's in Bi₂Se₃ by over half.", "We haven't compared a gradient at Tl with measurement, so the known error doesn't cover it.", "The gradients are those of the magnetic state, whose order, uneven filling of the orbitals or slight distortion can give a site a gradient or an asymmetry that the structure's symmetry forbids. Where it makes a site's atoms differ, the largest is given. An NQR line leaves out the hyperfine field of that order, which would split it.", "The remaining notes are on the crystal's structure and ground state.", "r²SCAN can choose the wrong magnetic order, or give one to a crystal that really has none."], "caution": "Some of these results are doubtful; see the notes after them.", "values": {"sites": {"Tl": {"Vzz_1e21_V_per_m2": 7.85, "asymmetry": 0.99}, "Mg": {"Vzz_1e21_V_per_m2": -0.4, "asymmetry": 0.85, "Vzz_axis": "along c", "isotope": "25Mg", "quadrupole_coupling_size_MHz": 1.95, "highest_NQR_line_MHz": 0.527}, "S": {"Vzz_1e21_V_per_m2": 0.86, "asymmetry": 0.3, "isotope": "33S", "quadrupole_coupling_size_MHz": 1.45, "highest_NQR_line_MHz": 0.733}, "O1": {"Vzz_1e21_V_per_m2": 10.8, "asymmetry": 0.49, "isotope": "17O", "quadrupole_coupling_size_MHz": 6.7, "highest_NQR_line_MHz": 1.93}, "O2": {"Vzz_1e21_V_per_m2": 13.4, "asymmetry": 0.17, "isotope": "17O", "quadrupole_coupling_size_MHz": 8.32, "highest_NQR_line_MHz": 2.48}}}, "structure": {"cell": {"a": 4.799, "c": 21.898}, "sites": [["Tl", "3a", 0, 0, 0], ["Mg", "3b", 0, 0, 0.5], ["S", "6c", 0, 0, 0.244], ["O", "6c", 0, 0, 0.313], ["O", "18f", 0.0311, 0.3854, 0.8906]], "relaxed_in": "r²SCAN", "starting_structure": "a calculated one from the Alexandria database"}, "ground_state": {"method": "r²SCAN", "program": "dft", "energy_above_hull_meV_per_atom": 78, "magnetic_order": "antiferromagnetic"}, "notes_on_the_results": {"notes": ["Where the asymmetry is near 1, Vzz's sign and axis say little.", "The remaining notes are on the crystal's structure and ground state.", "In its magnetic order, a distortion strains the crystal by up to 0.9% and shifts atoms by up to 0.07 Å, which is averaged out in the structure that is given.", "In r²SCAN, a gap as narrow as this crystal's is often half the real one, or less.", "By the formula's charges, its Tl has a partly filled s shell, so in the real crystal those ions may split into two valences, and have no moments. In our tests the lowest forms of BaBiO₃, SrBiO₃ and BiO₂ had two Bi sites and no moments."]}, "run_times": {"this_property": ["r²SCAN single point with electric field gradients (24 atoms, 350 k-points, spin-polarised): 96 s on 16 vCPUs (Intel Xeon)."]}}